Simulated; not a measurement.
{"formula": "La2NiPN", "space_group": "P2_1/m", "property": "Bader charges", "method": {"name": "r²SCAN, with Bader's analysis of the density", "program": "our DFT code", "known_error": "In our tests on over 100 crystals, our DFT code's and VASP's mean charges of an element differed by 0.01 e in the median, and by about 0.3 e at most, in perchlorates, where our DFT code's match a calculation with all the electrons."}, "notes": ["A Bader charge is not an oxidation state: in a salt it's usually smaller, and in an alloy it also counts how the atoms share the space.", "Our own script averages the atoms' charges, and gives any maximum of the density on a bond between two like atoms of a non-metal or metalloid to those atoms.", "Electrons between the atoms, as in an electride, count as an atom's unless the density has a maximum there."], "structure": {"cell": {"a": 6.376, "b": 3.955, "c": 8.112, "beta": 107.42}, "sites": [["La", "2e", 0.2125, 0.25, 0.3893], ["La", "2e", 0.2255, 0.25, 0.9643], ["Ni", "2e", 0.5244, 0.25, 0.7497], ["P", "2e", 0.6728, 0.25, 0.3032], ["N", "2e", 0.8402, 0.25, 0.8315]], "relaxed_in": "r²SCAN", "starting_structure": "a calculated one from the Alexandria database"}, "values": {"mean_charges_e": {"La": 1.63, "Ni": -0.14, "P": -1.45, "N": -1.67}, "mean_basin_volumes_Å3": {"La": 21.2, "Ni": 14.2, "P": 26.3, "N": 14.6}}, "ground_state": {"method": "r²SCAN", "program": "our DFT code", "energy_above_hull_meV_per_atom": 45, "magnetic_order": "none"}, "run_times": {"this_property": ["Our DFT code, r²SCAN single point with Bader charges (10 atoms, 432 k-points): 16 s on 16 vCPUs (AMD EPYC)."]}}